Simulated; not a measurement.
{"formula": "C9H16DyNaO9", "space_group": "P-1", "property": "band gap under pressure", "method": {"name": "r²SCAN+rVV10, from cells of slightly less and more volume with the shape and atoms relaxed, at 0 K", "program": "our DFT code", "known_error": "In our tests of r²SCAN on nine mostly stiff crystals without moments, the gap's dE/d ln V was on average 1.0 eV from the measured one and its dE/dP 7 meV per GPa, though a soft crystal's error per GPa can be many times that; none of those tests used our PAW files with 4f in the core."}, "notes": ["The remaining notes are on the crystal's structure and ground state.", "Dy is calculated as trivalent, with its 4f electrons held in the core, so their moment and levels are left out. Its PAW file is pslibrary's, regenerated with an added f projector that was set by agreement with VASP.", "The gap in r²SCAN+rVV10 is usually too narrow, but the 4f levels that are left out, above all Pr's and Tb's, can really lie inside a wide gap, and make the real one narrower still."], "caution": "Some of these results are doubtful; see the notes after them.", "values": {"gap_slope_with_pressure_meV_per_GPa": null, "gap_slope_with_log_volume_eV": null, "least_direct_gap_slope_with_log_volume_eV": null, "hydrostatic_bulk_modulus_GPa": null}, "structure": {"cell": {"a": 8.928, "b": 9.024, "c": 8.882, "alpha": 108.87, "beta": 97.34, "gamma": 94.34}, "sites": [["Na", "1a", 0, 0, 0], ["Na", "1e", 0.5, 0.5, 0], ["Dy", "2i", 0.1341, 0.3442, 0.945], ["H", "2i", 0.0985, 0.9164, 0.4053], ["H", "2i", 0.066, 0.1114, 0.4172], ["H", "2i", 0.1351, 0.4585, 0.4446], ["H", "2i", 0.1553, 0.0413, 0.7212], ["H", "2i", 0.1665, 1.0004, 0.2681], ["H", "2i", 0.1287, 0.6583, 0.5607], ["H", "2i", 0.2665, 0.6065, 0.4289], ["H", "2i", 0.3122, 0.8211, 0.8017], ["H", "2i", 0.3194, 0.955, -0.0027], ["H", "2i", 0.4445, 0.1578, 0.3132], ["H", "2i", 0.3276, 0.2743, 0.4354], ["H", "2i", 0.4499, 0.8103, 0.9582], ["H", "2i", 0.3762, 0.8786, 0.2501], ["H", "2i", 0.4099, 0.6972, 0.2751], ["H", "2i", 0.5005, 0.6352, 0.5974], ["H", "2i", 0.5504, 0.1214, 0.5581], ["C", "2i", 0.042, 0.5966, 0.3095], ["C", "2i", 0.074, -0.0066, 0.3352], ["C", "2i", 0.1499, 0.5801, 0.4453], ["C", "2i", 0.2212, 0.7174, 0.9597], ["C", "2i", 0.317, 0.297, 0.2026], ["C", "2i", 0.3337, 0.8338, 0.9296], ["C", "2i", 0.3901, 0.1532, 0.7262], ["C", "2i", 0.4034, 0.2732, 0.3478], ["C", "2i", 0.453, 0.8221, 0.3142], ["O", "2i", 0.0717, 0.3314, 0.6656], ["O", "2i", 0.0641, 0.0669, 0.7786], ["O", "2i", 0.0687, 0.538, 0.1648], ["O", "2i", 0.096, 0.7624, -0.0036], ["O", "2i", 0.2028, 0.1981, 0.1207], ["O", "2i", 0.2576, 0.5813, 0.9437], ["O", "2i", 0.3079, 0.0245, 0.6531], ["O", "2i", 0.3508, 0.2651, 0.8385], ["O", "2i", 0.3559, 0.4146, 0.163]], "relaxed_in": "r²SCAN+rVV10", "starting_structure": "a measured one from the Crystallography Open Database"}, "ground_state": {"method": "r²SCAN+rVV10", "program": "our DFT code", "energy_above_hull_meV_per_atom": 87, "band_gap_eV": 5.2, "magnetic_order_without_4f_moments": "none"}, "notes_on_the_results": {"notes": ["Under pressure the structure rearranges, with atoms moving by up to 0.37 Å, so the numbers that follow may be far off, and don't count as results. With 2% less and more volume (steps of 0.02 in ln V), and the shape and atoms relaxed, the pressure changes by +0.18 and −0.23 GPa, which is a bulk modulus of 10.3 GPa. Each 1% of volume changes a by 0.06%, b by 0.10% and c by 0.90%, and the angles too. The r²SCAN+rVV10 gap changes by +3 meV when squeezed and by −12 meV when stretched. Those make no single slope. The squeezed side alone gives a dE/d ln V of −0.16 eV and the stretched side −0.58, and neither counts as a result. The least direct gap changes by +1 meV when squeezed and by −10 meV when stretched. Those make no single slope. The squeezed side alone gives a dE/d ln V of −0.07 eV and the stretched side −0.51, and neither counts as a result.", "The remaining notes are on the crystal's structure and ground state.", "The crystal's relaxation moved far from the starting structure.", "Its volume ends 9% smaller and its cell's c ends 9% shorter than in the measured structure from which it began. The calculation leaves out thermal and zero-point expansion."]}, "run_times": {"this_property": ["Our DFT code, r²SCAN+rVV10 relaxation in a fixed cell, 11 runs (72 atoms, 72 k-points): from 79 s (5 steps) to 2.9 min (9 steps) on 16 vCPUs (AMD EPYC), summing to 26 min.", "Our DFT code, r²SCAN+rVV10 single point with band energies, 3 runs (72 atoms, 18 k-points, bands at 57 k-points): 25 s each on 16 vCPUs (AMD EPYC), summing to 75 s.", "Together these used 7.4 vCPU-hours."]}}